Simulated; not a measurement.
{"formula": "RbTl2CrCl6", "space_group": "P2_1/c", "property": "orbital make-up of the electronic states", "method": {"name": "r²SCAN+U+rVV10 (U = 1 eV on Cr), with Löwdin's projections of the states", "program": "our DFT code", "known_error": "In our tests on eleven compounds of Cr to Ni, VASP's U, which acts on other orbitals than our DFT code's, gave the d states 1 to 9 points more of the valence edge, in one made the lowest empty state another band's, and moved the d states' centre up by up to 0.4 eV and the anion's p down by up to 0.6 in the five where those were compared, while another choice of orbitals often changes a share by 10 to 60% of itself."}, "notes": ["Our DFT code projects the states on free atoms' orbitals, made orthogonal by Löwdin's method, and our own script averages over energy, so counts and shares are approximate.", "A shell's centre is the mean energy of the middle 80% of its filled states, over all its element's atoms, and its marks are the means around their 10% and 90% points. Its count includes its share of the bonds, so a formally empty shell has one too.", "Energies are from the valence-band top, and states are counted down to −17 eV. A shell may have gaps between its marks, so its centre is a mean and needn't be a level. Weight in a distant band can pull a mark far out, and the centre too.", "The U lowers the filled states of the shell that it acts on and raises the empty ones, so these figures depend on its size.", "The shares of the highest filled and the lowest empty state are means over any states that are degenerate with them. Those within 0.3 eV can differ, since a flatter band nearby can outweigh that state.", "The rest of the states lies in shells that aren't named, such as most elements' outer s, or in no orbital, as between the atoms. Most metals' empty p shells aren't projected on, so their neighbours' counts and shares take in part of that weight.", "These states are calculated without spin–orbit coupling, which would split Rb 4p and Tl 6p.", "The remaining notes are on the crystal's structure and ground state.", "In our tests on five chlorides and bromides, the gap in r²SCAN with a U was up to 1.5 eV too narrow.", "r²SCAN+U+rVV10 can choose the wrong magnetic order, or give one to a crystal that really has none."], "caution": "The crystal's structure or ground state is in some doubt; see the notes after the results.", "values": {"filled_shells": {"Rb 4p": {"electrons_per_atom": 6.0, "centre_eV": -9.33, "lower_mark_eV": -9.5, "upper_mark_eV": -9.3}, "Tl 6s": {"electrons_per_atom": 1.9, "centre_eV": -3.0, "lower_mark_eV": -4.6, "upper_mark_eV": -0.3}, "Tl 6p": {"electrons_per_atom": 0.8, "centre_eV": null, "lower_mark_eV": null, "upper_mark_eV": -1.0}, "Cr 3d": {"electrons_per_atom": 4.4, "centre_eV": -2.32, "lower_mark_eV": -4.8, "upper_mark_eV": -0.6}, "Cl 3p": {"electrons_per_atom": 5.5, "centre_eV": -1.98, "lower_mark_eV": -3.6, "upper_mark_eV": -0.7}}, "shares_within_0.3_eV_of_the_valence_band_top_percent": {"Cl 3p": 61, "Tl 6s": 26, "Cr 3d": 10, "Tl 6p": 2, "the rest": 1}, "shares_within_0.3_eV_of_the_conduction_band_bottom_percent": {"Cr 3d": 60, "Cl 3p": 30, "Tl 6p": 2, "the rest": 7}, "shares_of_the_highest_filled_state_percent": {"Cl 3p": 56, "Tl 6s": 25, "Cr 3d": 14, "Tl 6p": 3, "the rest": 2}, "shares_of_the_lowest_empty_state_percent": {"Cr 3d": 60, "Cl 3p": 24, "Tl 6p": 6, "the rest": 10}, "other_spins_edge_below_the_valence_band_top_eV": 0.15, "other_spins_edge_above_the_conduction_band_bottom_eV": 1.18, "top_and_bottom_have_opposite_spins": false}, "structure": {"cell": {"a": 6.808, "b": 8.094, "c": 11.956, "beta": 120.47}, "sites": [["Rb", "2a", 0, 0, 0], ["Tl", "4e", 0.2042, 0.0745, 0.745], ["Cr", "2d", 0.5, 0, 0.5], ["Cl", "4e", 0.1771, 0.1466, 0.4713], ["Cl", "4e", 0.2862, 0.7479, 0.9274], ["Cl", "4e", 0.4026, 0.0644, 0.2854]], "relaxed_in": "r²SCAN+U+rVV10 (U = 1 eV on Cr)", "starting_structure": "a calculated one from the Alexandria database"}, "ground_state": {"method": "r²SCAN+U+rVV10", "program": "our DFT code", "energy_above_hull_meV_per_atom": 37, "magnetic_order": "ferromagnetic", "kind_of_order_is_decided_in_this_method": false}, "notes_on_the_results": {"notes": ["Part of Tl 6p lies far down, among the s bands, which pull its lower mark down to −14.4 eV, and can pull its centre too, which comes out at −4.54 eV, so neither is given as a value.", "The highest energy at which Rb 4p holds most of the states is −9.28 eV, and the next band begins 4.45 eV above that.", "The remaining notes are on the crystal's structure and ground state.", "The magnetic order is undecided, since the lowest states are too close to rank with confidence.", "The gap depends on the order: in r²SCAN+U+rVV10 and on the same k-points, another state, with opposed spins and no net moment, has a gap that is 0.11 eV wider."]}, "run_times": {"this_property": ["Our DFT code, r²SCAN+U+rVV10 single point with density of states (20 atoms, 36 k-points, 336-point k-mesh for the density of states, spin-polarised): 2.5 min on 16 vCPUs (Intel Xeon)."]}}